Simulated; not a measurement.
{"formula": "CrPaTiO6", "space_group": "P-31c", "property": "effective masses", "method": {"name": "r²SCAN+U without spin–orbit coupling or phonons, as the bare bands' conductivity masses, averaged over each edge's carriers at 300 K", "program": "The DFT code and BoltzTraP2 26.3.1", "known_error": "We have no test on magnets or on bands as narrow as its electrons', whose masses depend strongly on the functional and the U, and whose real carriers often hop as small polarons."}, "notes": ["A carrier's mass is the harmonic mean over directions.", "The distance to the next band is the least at one k-point, among the states within 0.1 eV of the edge.", "A density-of-states mass is that of one band with both spins which would hold as many carriers.", "The moments are held in their order, which a real crystal may have lost at 300 K. Another order, even of nearly the same energy, can halve or double a heavy mass.", "These masses can depend strongly on the U, and with the same U two codes differed by a quarter in one of our tests. Real carriers in such a crystal may hop as small polarons, which are left out.", "In reality an actinide's 5f bands are much changed by spin–orbit coupling and by correlation, which are left out, so the figures for any edge that is made of them are only a rough guide.", "Coordinates of k are in the reciprocal axes of the conventional cell.", "The remaining notes are on the crystal's structure and ground state.", "Few compounds of Pa have been made, so a missing competing phase is likelier than usual.", "In our tests on oxides, the gap in r²SCAN with a U missed measured ones by 0.5 eV on average, and was about as often too wide as too narrow.", "r²SCAN+U can choose the wrong magnetic order, or give one to a crystal that really has none."], "caution": "The crystal's structure or ground state is in some doubt; see the notes after the results.", "values": {"electron_mass_mₑ": 3.0, "electron_masses_by_direction_mₑ": {"in the ab plane": 3.0, "along c": 3.0}, "electron_density_of_states_mass_mₑ": 5.9, "effective_density_of_conduction_states_at_300_K_per_cm3": 3.6e+20, "conduction_bottom_at": "Γ", "distance_to_the_next_conduction_band_of_its_spin_eV": 0.0, "distance_to_the_conduction_bottom_of_the_other_spin_eV": 0.43, "hole_mass_mₑ": 2.9, "hole_masses_by_direction_mₑ": {"in the ab plane": 4.0, "along c": 1.9}, "hole_density_of_states_mass_mₑ": 2.9, "effective_density_of_valence_states_at_300_K_per_cm3": 1.2e+20, "valence_top_at": "near k = (0.64, −0.32, 0.26)", "distance_to_the_next_valence_band_of_its_spin_eV": 0.16, "distance_to_the_valence_top_of_the_other_spin_eV": 0.22}, "structure": {"cell": {"a": 5.339, "c": 8.437}, "sites": [["Cr", "2b", 0, 0, 0], ["Pa", "2c", "1/3", "2/3", 0.25], ["Ti", "2d", "2/3", "1/3", 0.25], ["O", "12i", 0.03, 0.3437, 0.6266]], "relaxed_in": "r²SCAN+U (U = 1 eV on Cr and 1.4 eV on Ti)", "starting_structure": "a calculated one from the Alexandria database"}, "ground_state": {"method": "r²SCAN+U", "program": "dft", "energy_above_hull_meV_per_atom": 219, "magnetic_order": "ferromagnetic", "kind_of_order_is_decided_in_this_method": false}, "notes_on_the_results": {"notes": ["Two bands of one spin meet at the conduction bottom, to within 5 meV.", "The remaining notes are on the crystal's structure and ground state.", "The magnetic order is undecided, since the lowest states are too close to rank with confidence.", "The gap depends on the order: in r²SCAN+U and on the same k-points, another state, with opposed spins and no net moment, has a gap that is 0.18 eV wider."]}, "run_times": {"this_property": ["r²SCAN+U single point with band energies, 6 runs (18 atoms, 192 k-points, spin-polarised): from 31 s (bands at 1 k-point) to 75 s (bands at 320 k-points) on 16 vCPUs (Intel Xeon), summing to 5.8 min.", "BoltzTraP2, band interpolation and Boltzmann transport (18 atoms, 11 bands, 520 irreducible k-points): 11 s on 4 vCPUs (AMD EPYC).", "Together these used 94 vCPU-minutes."]}}